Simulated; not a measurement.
{"formula": "Na4ReN3", "space_group": "Cc", "property": "relaxed structure and formation energy", "method": {"name": "r²SCAN", "program": "dft", "known_error": "On compounds other than oxides and halides in our tests, it missed measured formation enthalpies by 0.06 eV per atom and volumes by 1.6% on average. Its competing phases and elements may have used any of our builds. Put on one zero, their energies agreed within 0.13 meV per atom in nine of ten, but about one magnetic run in fifty ended in another state."}, "notes": ["A learned potential took the relaxation's first steps, and DFT finished it. No distortion of lower symmetry was looked for, except any that an order of spins or orbitals brings, so the crystal may be unstable against one.", "The values with spin–orbit coupling rest on a further run, with no atom moved. All the others leave it out.", "The hull is built from a list of measured and predicted phases of these elements, in the same method. Most of those were relaxed by a learned potential and then loosely by DFT, which in a few left the potential's cell as it was.", "In our tests the cohesive energies of 22 transition metals missed by 0.4 eV per atom on average, and a compound carries its elements' errors in proportion.", "A label such as Na1 counts that element's sites, in the structure's order.", "The formation energy is relative to bcc Na, hcp Re and N₂ molecules.", "Our list of phases has no other structure of this formula, so none was compared.", "The gap in r²SCAN is typically 20 to 30% too narrow, by our tests."], "structure": {"cell": {"a": 10.873, "b": 5.985, "c": 8.819, "beta": 114.43}, "sites": [["Na", "4a", 0, 0.1407, 0], ["Na", "4a", 0.0782, 0.3033, 0.6801], ["Na", "4a", 0.192, 0.1639, 0.4038], ["Na", "4a", 0.2766, 0.3235, 0.0701], ["Re", "4a", 0.4064, 0.1519, 0.7924], ["N", "4a", 0.055, 0.4926, 0.9118], ["N", "4a", 0.2435, 0.0192, 0.688], ["N", "4a", 0.439, 0.4237, 0.7332]], "relaxed_in": "r²SCAN", "before_relaxation": {"source": "a calculated one from the Materials Project", "space_group": "Cc", "cell": {"a": 10.869, "b": 6.015, "c": 8.797, "beta": 114.79}, "sites": [["Na", "4a", 0, 0.1379, 0], ["Na", "4a", 0.0825, 0.3117, 0.6799], ["Na", "4a", 0.1905, 0.165, 0.4048], ["Na", "4a", 0.2785, 0.3205, 0.0701], ["Re", "4a", 0.4052, 0.1473, 0.7923], ["N", "4a", 0.056, 0.4884, 0.9118], ["N", "4a", 0.2403, 0.0156, 0.6884], ["N", "4a", 0.4361, 0.4198, 0.7325]]}}, "values": {"formation_energy_eV_per_atom": -0.426, "energy_above_hull_meV_per_atom": 0, "cohesive_energy_eV_per_atom": 3.7, "band_gap_eV": 2.91, "gap_is_direct": false, "least_direct_gap_eV": 2.98, "density_g_per_cm3": 4.07, "volume_Å3_per_atom": 16.33, "magnetic_order": "none", "formation_energy_with_spin_orbit_eV_per_atom": -0.419, "band_gap_with_spin_orbit_eV": 2.86, "least_direct_gap_with_spin_orbit_eV": 2.91, "dimensions_of_bonding": 3, "is_polar": true, "nearest_neighbours_Å": {"Re–N": 1.79, "Na–N": 2.32}, "neighbours": {"Na1 and Na3": "4 N at 2.40 to 2.65 Å [NaN₄, with angles of 72 to 135°]", "Na2": "4 N at 2.44 to 2.87 Å [NaN₄, with angles of 83 to 132°]", "Na4": "3 N (1 at 2.32, 1 at 2.39 and 1 at 2.45 Å) [NaN₃, with angles of 108, 114 and 120°]", "Re": "3 N (2 at 1.79 and 1 at 1.81 Å) [ReN₃ trigonal plane]", "N1, N2 and N3": "1 Re at 1.79 to 1.81 Å and 5 Na at 2.32 to 2.87 Å"}, "shortest_distances_of_other_pairs_Å": {"Na–Na": 3.01, "Na–Re": 3.05}, "lowest_mixture_of_other_formulas": [{"formula": "Na5ReN4", "space_group": "Pmmn", "share_of_atoms": 0.938, "formation_energy_eV_per_atom": -0.438, "structure_is_by_analogy": true}, {"formula": "Na", "share_of_atoms": 0.031}, {"formula": "Re", "share_of_atoms": 0.031}], "energy_above_that_mixture_meV_per_atom": -16}, "notes_on_the_results": {"notes": ["Through its 3 to 4 N, each Na shares edges with 1 to 5 Na and 0 to 1 Re, and corners with 6 to 10 Na (Na–N–Na 73 to 169°) and 2 to 4 Re. Through its 3 N, Re shares an edge with 1 Na, and corners with 13 Na.", "The relaxed crystal is itself among the listed phases, one from the Materials Project, and the Materials Project or the COD lists a sample in its space group.", "No moments survive from a start with parallel spins.", "The band gap is indirect, from the zone-boundary point k = (0.5, 0.5, 0) to the zone-boundary point k = (1, 0, 0). The least direct gap lies at a point near k = (0, 0.67, 0). Here k is in the reciprocal axes of the conventional cell."]}, "run_times": {"relaxation_and_ground_state": ["r²SCAN single point, 2 runs (16 atoms): 10 s (30 k-points) and 25 s (45 k-points, spin-polarised) on 4 vCPUs (AMD EPYC).", "r²SCAN single point (16 atoms, 189 k-points): 10 s on 16 vCPUs (AMD EPYC).", "r²SCAN relaxation (16 atoms, 45 k-points, 5 steps): 12 s on 16 vCPUs (AMD EPYC).", "r²SCAN single point with band energies (16 atoms, 45 k-points, bands at 81 k-points): 15 s on 16 vCPUs (AMD EPYC).", "r²SCAN single point with band energies, 2 runs (16 atoms, 45 k-points): 18 s (bands at 29 k-points) and 20 s (bands at 30 k-points) on 4 vCPUs (AMD EPYC).", "r²SCAN+SOC single point with band energies (16 atoms, 30 k-points, bands at 12 k-points): 17 s on 16 vCPUs (AMD EPYC).", "Together these used 19 vCPU-minutes."]}}